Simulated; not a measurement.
{"step": "Ni(CH2CHCH2)(Cp)* → Ni(CH2CHCH)(Cp)* + H*", "covered_by": "Si*, 3 in the cell, or 2.6 a nm²", "abbreviations": {"Cp": "cyclopentadienyl, C5H5"}, "face": "NiSi(111)", "about": "Part of a network of reactions for the thermal atomic layer deposition of NiSi on itself. The slab was cut from the crystal at rev-vdW-DF2's lattice (a = 5.156, b = 3.364, c = 5.600 Å), and is 8.2 Å thick, with its lowest 57% of atoms held and Ni and Si outermost. In rev-vdW-DF2 it had the lowest surface energy, by only 1 to 3%, of 39 endings of 9 low-index faces that aren't polar, each in its smallest cell, at chemical potentials midway between those of the film's equilibria with its two neighbouring solids. In rev-vdW-DF2's tests of this slab with Cl, CO and an adatom, a finer k-mesh than the energies' moved an energy of adsorption by up to 0.01 eV (0.8%), a wider cell (where the site was the same) by 0.009 eV (0.7%), and more held layers by 0.03 eV (2.3%), where the percentages are of those energies' mean size.", "method": "Plane-wave PAW DFT in our DFT code. rev-vdW-DF2 made the structures and vibrations, from starts that learned potentials proposed, and r²SCAN+rVV10, optB88-vdW and RPBE are single points on those structures. optB88-vdW is close kin to rev-vdW-DF2, so their agreement shows little. RPBE has no dispersion, so it binds large fragments too weakly, to the slab and to each other. A star marks what is adsorbed. Energies are electronic, with no zero-point energy unless they say so. PET-MAD ran with D3 dispersion. The slab is Ni42Si48, with its lowest 51 atoms held, in a cell of 1.16 nm² by 27.5 Å, with a dipole correction. Its k-mesh is 2×2 shifted for structures and 3×3 shifted for energies, which are extrapolated from a Gaussian smearing of 0.2 eV. Each energy had a search for lower electronic states. rev-vdW-DF2's also tested for a magnet, and the other methods have spin only where it found one. In a bond or a structure the slab's atoms are marked (s) and the layer's (l), and z is from the slab's highest atom under the layer alone. Atoms count as bonded within 1.22 times the sum of their covalent radii plus 0.1 Å, and hollows of different stacking aren't told apart. Wavenumbers are with the slab held still, so by the reduced mass the stretch of a bond to one of its atoms is too low, by up to about half where that atom is much the lighter. The layer is held still too, so the stretch of a heavy atom's bond to one of its light atoms can be several times too low. The layer serves as the surface. Its atoms stay near their places in the lowest arrangement found in which all touch the slab, and none of the slab's moves by over about 1.8 Å. Each energy is taken against that layer alone. Whatever the equation names is added to the whole layer. Whether such a layer would form, or last at a process's temperature, isn't tested here. Each reactant and product is at its lowest found, in a cell of its own with the whole layer.", "the_layer_alone_in_rev-vdW-DF2": {"copies_by_their_bonds": {"Si to 2 Ni and 3 Si": 3}}, "search": "The learned potential PET-MAD began 18 scans and 40 guesses with the bonds half made, and refined the lowest. DFT tried 2 of its lowest paths, and a lower one may exist. Moves between sites are taken to be faster than the step.", "known_errors": ["Against 15 barriers of small molecules on Ru, Rh, Ir and NiAl, derived from measurements (three are those of functionals that match molecular beams, one of them RPBE), the mean absolute error was 0.41 eV (46% of the mean size) in rev-vdW-DF2, 0.50 (55%) in r²SCAN+rVV10, 0.35 (39%) in optB88-vdW and 0.16 (18%) in RPBE. On average rev-vdW-DF2 put the 7 from the gas 0.56 eV (77%) too low, the 5 splittings on the surface 0.29 eV (31%) too low and the 3 recombinations 0.28 eV (22%) too high. In rev-vdW-DF2, 29 differences between them of over 0.2 eV (0.87 on average) were 58% off, and 86% had the right sign. So rev-vdW-DF2 missed our pass mark (0.2 eV and 25%, with differences under 50% off and 85% right in sign). RPBE met it. Trends between faces are barely tested. No measured case had a halogen, a precursor or a large ligand, or was on Mo or a silicide.", "In all 26 whole reactions that were checked against tabulated enthalpies (of metal halides, carbonyls and RuO₄), all four methods put the way from the gaseous precursor to the film too far uphill, by a mean 1.6 to 1.9 eV a molecule (47% to 57% of the mean size). Their spread doesn't show this error, and how it's shared among the steps is unknown.", "That check is of clean faces. Among spectators only two values were checked, water's binding among O on Ru and CO's barrier to burning among O on Rh (with 0.44 of a layer, against the measured 0.5), and the mean absolute error was 0.18 eV (20% of the mean size) in rev-vdW-DF2, 0.33 (37%) in r²SCAN+rVV10, 0.18 (21%) in optB88-vdW and 0.27 (30%) in RPBE. These are too few for a pass.", "A lower arrangement may exist. A fragment that is no step's reactant has seldom had such a start.", "Of 161 random states and tops on covered faces, a search twice as long from another seed found one lower by over 0.1 eV for 29 (18%), by 1.12 eV at most, and only a higher one for 25. It found one for 1 of the 2 that had none.", "In 14 random cases with no spin in the narrower cells, VASP's r²SCAN+rVV10 gave the saddles' heights over their two ends within 0.008 eV of this program's on average (1.0% of their mean size), and 0.04 eV at worst."], "outcome": "The top is a saddle that was converged on DFT's forces, with a negative curvature along its mode. DFT relaxations from its two sides gave the structures before and after it. Those could stop at 0.05 eV/Å, so either may be a shelf and no true minimum.", "top_above_the_reactants_eV": {"covered": {"rev-vdW-DF2": 1.17, "r²SCAN+rVV10": 1.19, "optB88-vdW": 1.2, "RPBE": 1.2, "range": "0.03 eV, 3% of their mean size (0.03 eV without RPBE)"}, "clean": {"rev-vdW-DF2": 1.24, "r²SCAN+rVV10": 1.25, "optB88-vdW": 1.41, "RPBE": 1.43}}, "top_above_the_free_molecule_eV": {"covered": {"rev-vdW-DF2": -0.69, "r²SCAN+rVV10": -0.82, "optB88-vdW": -0.77, "RPBE": 0.7, "range": "1.52 eV, 204% of their mean size (0.13 eV without RPBE)", "signs": "differ, but only by RPBE's"}, "clean": {"rev-vdW-DF2": -0.68, "r²SCAN+rVV10": -0.9, "optB88-vdW": -0.63, "RPBE": 0.86}}, "rise_of_the_top_from_the_clean_face_eV": {"rev-vdW-DF2": -0.01, "r²SCAN+rVV10": 0.08, "optB88-vdW": -0.13, "RPBE": -0.16, "range": "0.24 eV, of values near zero (0.21 eV without RPBE)", "signs": "differ"}, "rates": {"about": "By transition-state theory, at kT/h over the highest in free energy of the top and the two sides, with no tunnelling, diffusion or count of equivalent paths. Where two fragments meet, a constant is per site, and is to be multiplied by both coverages. The adsorbate's atoms vibrate harmonically on a rigid slab, with imaginary modes and those under 50 cm⁻¹ raised to that, which understates the entropy of what is loosely bound. They leave out the layer's own vibrations and the entropy of its arrangements. The products apart have no energy here, so no rise to them is counted.", "°C": [200, 300, 400], "forward": {"rev-vdW-DF2_zero_point_change_to_the_top_eV": -0.14, "rev-vdW-DF2_prefactor_over_the_top_at_300_°C_per_s": "7.8e+12", "log10_rate_constant_per_s": {"rev-vdW-DF2": [1.8, 3.8, 5.2], "r²SCAN+rVV10": [1.6, 3.7, 5.1], "optB88-vdW": [1.5, 3.5, 5.0], "RPBE": [1.5, 3.6, 5.0], "range": [0.3, 0.3, 0.2], "range_without_RPBE": [0.3, 0.3, 0.2]}}, "from_the_gas": {"about": "Of an ideal gas that is trapped at every collision, and then either leaves or takes this step, on 15 sites a nm².", "collisions_per_site_and_s_at_10_Pa": [6300.0, 5700.0, 5300.0], "log10_chance_per_collision": {"rev-vdW-DF2": [0.0, 0.0, -0.1], "r²SCAN+rVV10": [0.0, 0.0, 0.0], "optB88-vdW": [0.0, 0.0, 0.0], "RPBE": [-12.0, -10.7, -9.8], "range": [12.0, 10.7, 9.8], "range_without_RPBE": [0.0, 0.0, 0.1]}}}, "in_rev-vdW-DF2": {"apart": {"Ni(CH2CHCH2)(Cp)*": "Ni to 1 Si; C to 1 Si (×2)", "H*": "H to 1 Si"}, "along_the_path": {"before": {"eV_against_the_top_on_the_structures_mesh": -0.73, "parting_C2–H3_Å": 1.11, "bonded": "Ni to 2 Si; C to 1 Si"}, "top": {"eV_against_the_top_on_the_structures_mesh": 0.0, "parting_C2–H3_Å": 1.57, "bonded": "Ni to 2 Si; C to 1 Si; H to 1 Si"}, "after": {"eV_against_the_top_on_the_structures_mesh": -0.59, "parting_C2–H3_Å": 3.01, "bonded": "Ni to 2 Si; C to 1 Si; H to 1 Si"}}, "at_the_top": {"bonds_to_the_slab_Å": {"Ni1–Si(l)": [2.23], "Ni1–Si(s)": [2.4], "C2–Si(s)": [1.92], "H3–Si(l)": [1.71]}, "own_bonds_Å": {"C2–C5": 1.39, "Ni1–C7": 2.1, "C5–C7": 1.43, "Ni1–C10": 2.17, "Ni1–C12": 2.15, "C10–C12": 1.43, "Ni1–C14": 2.16, "C12–C14": 1.42, "Ni1–C16": 2.16, "C14–C16": 1.43, "Ni1–C18": 2.18, "C10–C18": 1.42, "C16–C18": 1.43}, "bader_charge_e": -0.97, "bader_charges_e": {"Ni1": 0.2, "C2": -0.68, "C5": -0.01, "C7": -0.14, "C10": -0.1, "C12": -0.09, "C14": -0.1, "C16": -0.11, "C18": -0.09}, "work_function_eV": {"the_layer_alone": 4.85, "with_it": 3.98}, "wavenumbers_cm-1": "1073i 47 61 73 112 133 155 174 212 248 259 277 312 328 376 463 544 560 564 707 756 774 786 814 816 819 855 882 887 982 989 996 1005 1022 1039 1043 1074 1114 1129 1222 1245 1292 1329 1330 1403 1408 1420 1471 2964 2984 3001 3059 3114 3123 3132 3144 3151", "structure_Å": "Ni1 0.00 0.00 2.23; C2 -0.75 -3.65 1.81; H3 -2.05 -4.52 1.65; H4 -0.13 -4.52 2.10; C5 -0.84 -2.66 2.79; H6 -0.35 -2.87 3.75; C7 -1.50 -1.40 2.68; H8 -1.85 -0.97 3.62; H9 -2.31 -1.37 1.94; C10 -0.24 1.27 3.97; H11 -1.20 1.59 4.35; C12 0.45 0.07 4.33; H13 0.10 -0.68 5.03; C14 1.67 0.00 3.60; H15 2.42 -0.78 3.65; C16 1.73 1.17 2.78; H17 2.54 1.44 2.11; C18 0.56 1.95 3.01; H19 0.32 2.90 2.53; Si(s) 1.10 -0.44 0.14; Si(l) -1.18 0.42 0.38; Si(s) -0.49 -3.32 -0.06; Si(l) -2.72 -5.73 0.63"}}, "notes": ["Ni(CH2CHCH2)(Cp)* is bound differently on the clean face (Ni to 1 Si; C to 1 Si), so the two faces' values are of unlike states.", "The two faces' tops are bound in unlike ways, so their difference includes a change of path."], "run_times": ["a search for a fragment's layers with the learned potential PET-MAD (111 atoms): 1,681 s on 16 vCPUs (AMD EPYC).", "anneals by molecular dynamics, and relaxations with a learned potential, and not DFT (93 atoms): 109 s on one shared H100.", "relaxations with a learned potential, and not DFT (93 atoms): 1 s on one shared H100.", "rev-vdW-DF2 relaxation of a slab in our DFT code, 3 runs (93 atoms): 56 to 76 s each on 16 vCPUs (AMD EPYC, Intel Xeon).", "rev-vdW-DF2 single point on a slab in our DFT code, with a search for lower electronic states, 4 runs (93 to 112 atoms): 30 to 416 s each on 16 vCPUs (AMD EPYC).", "a search for a fragment's poses with the learned potential PET-MAD (112 atoms): 1,767 s on 16 vCPUs (AMD EPYC).", "a search for a step's saddles with the learned potential PET-MAD (112 atoms): 1,834 s on 16 vCPUs (Intel Xeon).", "rev-vdW-DF2 search for a saddle and its ends in our DFT code, with the learned potential PET-MAD choosing the steps (112 atoms): 864 s on 16 vCPUs (AMD EPYC).", "r²SCAN+rVV10 single point on a slab in our DFT code, with a search for lower electronic states, 2 runs (93 to 112 atoms): 434 to 889 s each on 16 vCPUs (Intel Xeon).", "optB88-vdW single point on a slab in our DFT code, with a search for lower electronic states, 2 runs (93 to 112 atoms): 59 to 312 s each on 16 vCPUs (AMD EPYC, Intel Xeon).", "RPBE single point on a slab in our DFT code, with a search for lower electronic states, 2 runs (93 to 112 atoms): 44 to 212 s each on 16 vCPUs (AMD EPYC, Intel Xeon).", "rev-vdW-DF2 force constants of an adsorbate by finite differences in our DFT code, 4 runs (112 atoms): 607 to 1,146 s each on 16 vCPUs (AMD EPYC)."]}